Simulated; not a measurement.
{"material": "R-3c Ga₂O₃(0001) on graphene", "what": "A dielectric film's permittivity, and the inverse capacitance of its ideal interface, calculated in r²SCAN+rVV10", "check_against_measurements": "The interface capacitance from this method failed its check against measurements, so it is only an ideal, abrupt interface's and shouldn't be taken for a real device's. On six measured capacitors it did worse than guessing, being about 60 m²/F too low for two of amorphous Al₂O₃, for which sapphire stood in, and from 7 too low to 9 too high for the others. The permittivities were far better than guessing, but also missed the bars that were set beforehand: the static one through a few crystals with soft modes, and the electronic one narrowly.", "cell": {"method": "Both lattices are from r²SCAN+rVV10 in VASP, and the channel is strained to fit the film. This is the pair's smallest fit, whose faces needn't be those that would grow. The learned potential PET-MAD, with D3's dispersion, relaxed 32 placings and chose the endings and how the two lie, on a thicker channel that was then cut to one layer. r²SCAN+rVV10 in our DFT code then relaxed the stack to 0.01 eV/Å, within any symmetry that it nearly had, and with the channel's furthest plane of atoms held where that potential left it. The DFT runs have no spin. It wasn't searched for unstable modes, and nothing tests whether the two would react.", "film": {"bulk_lattice_lengths_A": [4.985, 4.985, 13.421], "atoms": 50, "thickness_between_outer_atoms_A": 20.4, "plane_at_the_interface_before_relaxing": "1 Ga"}, "channel": {"bulk_lattice_lengths_A": [2.456, 2.456, 6.64], "atoms": 8, "thickness_between_outer_atoms_A": 0.0, "plane_at_the_interface_before_relaxing": "8 C", "strain_in_the_plane": "+1.5% and +1.5%"}, "shortest_distance_across": "2.89 Å, from the channel's C to the film's Ga"}, "warnings": ["The film meets the channel with a bare cut of its crystal, whose atoms lack neighbours. A real, passivated face may lie further off, and each Å of vacuum adds 11.3 m²/F."], "definitions": "The permittivity is along the film's normal. For a film of thickness t, 1/C per area is t/(ε ε₀) plus this one interface's inverse capacitance, and a capacitor's other interface adds its own. t counts from where the film would begin if all its atoms had the density of its middle, and each Å by which that plane is moved into the film adds 11.29/ε m²/F. A negative value only means that the film acts thinner than t. The added oxide thickness is the same quantity in Å of SiO₂. The channel's quantum capacitance is left out, and is a further term in series, which can be far larger. Here t counts from 1.95 Å above the channel's highest atom. Our DFT code's own output counts t from the input's dielectric_boundary, midway between the two sides, so it prints another value.", "with_relaxed_ions": {"method": "r²SCAN+rVV10, on 6×6 k-points with 0.026 eV of Fermi–Dirac smearing. A charged sheet over the film draws in 3×10¹² electrons per cm², and the values come from a straight line through the potential's change in the film. The ions relax in its field, at 0 K, with the film free along its normal and in shear but clamped in its plane. Constant forces cancel those that the first relaxation left.", "program": "Our DFT code (PAW, 500 eV)", "known_error": "The permittivity was a median of 4% from measurements at room temperature, on 39 crystals, but four of the five measured above 30 came out 18 to 110% too high. The inverse capacitance failed its check, and in trials on about 40 stacks a thicker film, a tighter relaxation or an electrode's finer k-mesh moved it by up to 0.8 m²/F, but for one that then fell into another structure.", "warnings": ["Some of these results are doubtful; see the notes after them."], "errors_from_the_lines_bend_and_any_leak_alone": {"permittivity": 0.7, "inverse_capacitance_m2_per_F": 0.3}, "static_permittivity": 17.8, "inverse_interface_capacitance_m2_per_F": 1.3, "added_oxide_thickness_A": 0.5, "notes_on_the_results": {"warnings": ["The gate stack's results may be inaccurate because the permittivity varies by 3.7% near the middle of the film. Use a thicker film of one material.", "Relaxing the ions changes the inverse capacitance by 6 m²/F. So large a step can come from a soft shift of the whole film, which depends on this cell's own bonding."]}}, "with_frozen_ions": {"method": "r²SCAN+rVV10, on 6×6 k-points with 0.026 eV of Fermi–Dirac smearing. A charged sheet over the film draws in 3×10¹² electrons per cm², and the values come from a straight line through the potential's change in the film. The ions are frozen.", "program": "Our DFT code (PAW, 500 eV)", "known_error": "The permittivity was 5% too high on average, against 36 measured crystals. This inverse capacitance wasn't compared with measurements. A k-mesh twice as fine moved it by up to 0.3 m²/F on ten electrodes. VASP repeated it within 0.5 on five of the six stacks that had a value in both codes.", "errors_from_the_lines_bend_and_any_leak_alone": {"permittivity": 0.004, "inverse_capacitance_m2_per_F": 0.03}, "electronic_permittivity": 3.94, "inverse_interface_capacitance_m2_per_F": 7.6, "added_oxide_thickness_A": 2.6}, "bulk_crystal": {"method": "The dielectric response of the film's bulk crystal in r²SCAN+rVV10, along the film's normal, at 0 K and in a fixed cell", "program": "our DFT code", "known_error": "Against measurements, the electronic value was 5% too high on average (41 crystals). The static one was a median of 5% off (43), but up to 60% too high where a mode is soft, and over three times too high in rutile.", "pressure_at_this_lattice_GPa": -1.2, "static_permittivity": 17.9, "electronic_permittivity": 3.95}, "structure": {"about": "As relaxed above. The first 50 atoms are the film's.", "cell_in_the_plane_A": [[4.985, 0.0], [-2.493, 4.318]], "symbols": "Ga O O O Ga Ga O O O Ga Ga O O O Ga Ga O O O Ga Ga O O O Ga Ga O O O Ga Ga O O O Ga Ga O O O Ga Ga O O O Ga Ga O O O Ga C C C C C C C C", "positions_A": "2.38 4.36 29.27; 1.65 0.10 29.18; 3.93 1.54 29.18; 1.55 2.80 29.18; -0.12 2.92 28.30; 2.38 1.48 27.94; 0.65 4.26 26.95; -1.66 2.92 26.95; 0.66 1.58 26.95; 4.87 0.04 26.07; -0.12 2.92 25.53; 1.61 3.05 24.69; -1.09 4.35 24.69; 4.12 1.36 24.69; 2.38 1.48 23.89; 2.38 4.36 23.27; 3.13 2.79 22.47; 0.87 1.48 22.47; 3.13 0.17 22.47; -0.12 2.92 21.65; 2.38 1.48 21.05; -0.87 1.61 20.24; 1.40 2.92 20.24; -0.87 4.23 20.24; 2.38 4.36 19.42; -0.12 2.92 18.82; 0.64 1.35 18.00; 0.86 4.36 18.00; 3.13 3.05 18.00; 2.38 1.48 17.19; 2.38 4.36 16.59; 1.62 0.17 15.77; 3.89 1.48 15.77; 1.62 2.79 15.77; -0.12 2.92 14.97; 2.38 1.48 14.35; 0.65 4.23 13.55; -1.63 2.93 13.55; 0.63 1.60 13.55; 2.38 4.36 12.72; -0.12 2.92 12.16; 1.61 3.02 11.30; 1.43 0.05 11.30; 4.09 1.37 11.30; 2.38 1.48 10.31; 4.87 0.04 9.96; 3.10 2.86 9.06; 0.82 1.42 9.06; 3.21 0.16 9.06; -0.12 2.92 8.90; 2.38 2.92 6.00; 2.38 1.48 6.00; -0.12 2.92 6.01; -0.12 1.47 6.00; 3.62 0.76 6.00; 1.14 3.64 6.00; 1.13 0.76 6.00; -1.37 3.64 6.00"}, "run_times": ["structure search with the learned potential PET-MAD and D3 (82 atoms): 265 s on 16 vCPUs (AMD EPYC).", "r²SCAN+rVV10 relaxation of the stack in our DFT code (58 atoms): 237 s on 16 vCPUs (Intel Xeon).", "r²SCAN+rVV10 gating of the stack with frozen ions in our DFT code (58 atoms): 159 s on 16 vCPUs (AMD EPYC).", "r²SCAN+rVV10 gating of the stack with relaxed ions in our DFT code (58 atoms): 949 s on 16 vCPUs (Intel Xeon).", "r²SCAN+rVV10 dielectric response of the bulk crystal in our DFT code (10 atoms): 63 s on 16 vCPUs (AMD EPYC)."]}